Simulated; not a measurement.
{"formula": "PdPtAu", "space_group": "P3m1", "property": "plasma frequency and Fermi velocity", "method": {"name": "r²SCAN", "program": "The DFT code and BoltzTraP2 26.3.1", "known_error": "In our tests on 28 metals, its plasma frequencies missed the measured ones by 13% in the median and were mostly too high, most of all in the magnets Fe and FeSn, at 1.7 and 2.6 times the measured."}, "notes": ["BoltzTraP2 interpolated the bands from 449 irreducible k-points. The sums over the Fermi surface are at 300 K, without spin–orbit coupling. The plasma frequency is Drude's, unscreened. All electrons are taken to have one mean free path λ, which isn't calculated. Correlations that make electrons heavier are left out.", "These are the figures of the magnetic order that is given, and can change much with that order."], "caution": "The crystal's structure or ground state is in some doubt; see the notes after the results.", "values": {"plasma_frequency_eV": 6.4, "rms_fermi_velocity_1e5_m_per_s": 4.8, "resistivity_times_mean_free_path_1e-16_ohm_m2": 7.0, "lowest_plasma_frequency_eV": 5.87, "highest_plasma_frequency_eV": 6.65, "resistivity_times_mean_free_path_along_best_axis_1e-16_ohm_m2": 6.18, "resistivity_times_mean_free_path_along_worst_axis_1e-16_ohm_m2": 9.57, "spin_polarisation_of_current_percent": 0}, "structure": {"cell": {"a": 2.807, "c": 6.97}, "sites": [["Pd", "1a", 0, 0, 0], ["Pt", "1b", "1/3", "2/3", 0.3242], ["Au", "1c", "2/3", "1/3", 0.6668]], "relaxed_in": "r²SCAN", "starting_structure": "a calculated one from the Materials Project"}, "ground_state": {"method": "r²SCAN", "program": "dft", "energy_above_hull_meV_per_atom": 61, "magnetic_order": "ferromagnetic", "kind_of_order_is_decided_in_this_method": false}, "notes_on_the_results": {"notes": ["The plasma frequency is 6.65 eV in the ab plane and 5.87 along c, with a root mean square of 6.40.", "The resistivity times λ is 6.18 × 10⁻¹⁶ Ω m² in the ab plane and 9.57 along c, with a harmonic mean of 7.00.", "The mean plasma frequency is 4.53 eV for the majority spin and 4.52 eV for the minority spin, which add in squares. In these sums the two spins have 0.33 and 0.75 states per eV and atom, with root-mean-square velocities of 6.18 and 4.06 × 10⁵ m/s. With one relaxation time, the current's spin polarisation is 0%.", "The remaining notes are on the crystal's structure and ground state.", "The magnetic order is undecided, since the lowest states are too close to rank with confidence. DFT often gives a metal weak moments that the real one lacks, so this one's may not be real.", "The moments vanish in a run with spin–orbit coupling, so the magnetic order that is given may exist only without it."]}, "run_times": {"this_property": ["r²SCAN single point with band energies (3 atoms, 4,608 k-points, bands at 204 k-points, spin-polarised): 54 s on 4 vCPUs (AMD EPYC).", "r²SCAN single point with band energies, 2 runs (3 atoms, 4,608 k-points, spin-polarised): 18 s (bands at 449 k-points) and 21 s (bands at 320 k-points) on 16 vCPUs (AMD EPYC).", "BoltzTraP2, band interpolation and Boltzmann transport, 2 runs (3 atoms, 14 bands): 35 s (204 irreducible k-points) and 45 s (449 irreducible k-points) on 4 vCPUs (AMD EPYC).", "Together these used 19 vCPU-minutes."]}}